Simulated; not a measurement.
{"fragment": "cyclo[CH2CH2CH2CH2CH]", "formula": "C5H9", "face": "Rh(111)", "about": "Part of a network of reactions for the thermal atomic layer deposition of Rh on itself. The slab was cut from the crystal at rev-vdW-DF2's lattice (a = 3.811 Å), and is 6.6 Å thick, with its lowest 50% of atoms held. In rev-vdW-DF2's tests of this slab with Cl, CO and an adatom, a finer k-mesh than the energies' moved an energy of adsorption by up to 0.01 eV (0.6%), a wider cell (where the site was the same) by 0.04 eV (2.1%), and more held layers by 0.06 eV (3.0%), where the percentages are of those energies' mean size. The clean slab has no moment in rev-vdW-DF2, but r²SCAN+rVV10 has a magnetic state that is 3 meV an atom lower, which isn't used.", "method": "Plane-wave PAW DFT. rev-vdW-DF2 made the structures and vibrations, from starts that learned potentials proposed, and r²SCAN+rVV10, optB88-vdW and RPBE are single points on those structures. optB88-vdW is close kin to rev-vdW-DF2, so their agreement shows little, and RPBE has no dispersion, so it binds large fragments too weakly. A star marks what is adsorbed. Each fragment is alone in its cell on a clean face, where a film that grows is crowded and rough. Energies are electronic, with no zero-point energy unless they say so. The slab is Rh64, with its lowest 32 atoms held, in a cell of 1.01 nm² by 25 Å, with a dipole correction. Its k-mesh is 2×2 shifted for structures and 3×3 shifted for energies, which are extrapolated from a Gaussian smearing of 0.2 eV. Each energy had a search for lower electronic states. rev-vdW-DF2's also tested for a magnet, and the other methods have spin only where it found one. Free molecules and solids were relaxed in rev-vdW-DF2 too, in cells and meshes of their own, and each method has one cutoff for them and the slab. Atoms count as bonded within 1.22 times the sum of their covalent radii plus 0.1 Å, and hollows of different stacking aren't told apart. Wavenumbers are with the slab held still, so by the reduced mass the stretch of a bond to one of its atoms is too low, by up to about half where that atom is much the lighter.", "search": "The learned potential PET-MAD relaxed 112 starts, which were made by docking it at random sites. It then tried 96 changes to the lowest. Another learned potential relaxed 144 more starts. DFT relaxed 4 of the proposed structures.", "known_errors": ["Against 9 binding energies of H, O and small molecules on Ru, Rh and Ir, derived from measurements, the mean absolute error was 0.33 eV (29% of the mean size) in rev-vdW-DF2, 0.49 (43%) in r²SCAN+rVV10, 0.33 (29%) in optB88-vdW and 0.29 (25%) in RPBE. In rev-vdW-DF2, all of them were too strong. RPBE's error is mostly that of NH₃ and two alkanes, which it binds too weakly or not at all. In rev-vdW-DF2, 7 differences between them of over 0.2 eV (0.61 on average) were 25% off, and 100% had the right sign. So rev-vdW-DF2 missed our pass mark (0.2 eV and 25%, with differences under 50% off and 85% right in sign). Trends between faces are barely tested. No measured case had a halogen, a precursor or a large ligand, or was on Mo or a compound.", "A random 75 early fragments were searched again, about three times as hard and from another seed. In rev-vdW-DF2 that found a state over 0.1 eV lower (3% of a mean formation energy) in 6 of them, by at most 0.8 eV. The larger ones among them had had about 50 to 65 starts on PET-MAD, where later ones have 112."], "first_starts_that_became_something_else_on_PET-MAD": {"cyclo[CH2CH2CH2CHCH]* + H*": 3}, "formation_energy_eV": {"reaction": "5 CH4(g) → cyclo[CH2CH2CH2CH2CH]* + 5.5 H2(g)", "rev-vdW-DF2": 3.32, "r²SCAN+rVV10": 3.61, "optB88-vdW": 3.3, "RPBE": 5.16, "range": "1.86 eV, 48% of their mean size (0.31 eV without RPBE)", "signs": "agree"}, "in_rev-vdW-DF2": {"bonded": "C to 1 Rh; H to 1 Rh", "bonds_to_the_slab_Å": {"C1–Rh(s)": [2.11], "H13–Rh(s)": [1.95]}, "own_bonds_Å": {"C1–C3": 1.54, "C3–C6": 1.53, "C6–C9": 1.53, "C1–C12": 1.53, "C9–C12": 1.54, "C12–H13": 1.15}, "bader_charge_e": -0.02, "bader_charges_e": {"C1": -0.1, "C3": 0.02, "C6": 0.03, "C9": 0.04, "C12": 0.01}, "work_function_eV": {"clean": 5.43, "with_it": 4.58}, "d_band_centre_of_the_bonded_atoms_when_clean_eV": -1.77, "largest_move_of_a_slab_atom_Å": 0.13, "wavenumbers_cm-1": "56 57 84 97 190 214 283 402 536 612 762 810 830 853 894 896 949 958 1006 1019 1084 1126 1164 1172 1212 1233 1252 1275 1284 1319 1385 1405 1431 2383 2682 2721 2899 2930 2942 2980 2993 2995", "poses_and_their_eV_above_it_on_the_structures_mesh": [["C to 1 Rh; H to 1 Rh", 0.0], ["C to 1 Rh", 0.02]], "structure_Å": "C1 0.00 0.00 2.23; H2 1.07 -0.10 2.48; C3 -0.86 -1.12 2.84; H4 -0.35 -1.54 3.73; H5 -1.01 -2.01 2.17; C6 -2.17 -0.44 3.22; H7 -2.78 -1.01 3.94; H8 -2.80 -0.30 2.31; C9 -1.72 0.93 3.73; H10 -2.52 1.67 3.77; H11 -1.30 0.82 4.75; C12 -0.59 1.31 2.76; H13 -1.09 1.95 1.95; H14 0.17 1.99 3.17; Rh(s) 0.14 -0.09 0.13; Rh(s) -1.20 2.24 0.02"}, "doubts": ["Some of these results are doubtful; see the notes after them."], "notes_on_the_results": {"doubts": ["In DFT 1 of its 4 starts didn't stay whole, and the lowest of those became cyclo[CH2CH2CH2CHCH]* + H*, so this minimum may be a high and short-lived one, whose energy is no guide to how strongly the face binds it."]}, "run_times": ["a search for a fragment's poses with the learned potential PET-MAD (78 atoms): 493 s on 16 vCPUs (AMD EPYC).", "relaxations with a learned potential, and not DFT (78 atoms): 16 s on one shared H100.", "rev-vdW-DF2 relaxation of a slab, 5 runs (64 to 78 atoms): 27 to 237 s each on 16 vCPUs (AMD EPYC).", "rev-vdW-DF2 single point on a slab, with a search for lower electronic states, 3 runs (64 to 78 atoms): 18 to 366 s each on 16 vCPUs (AMD EPYC).", "r²SCAN+rVV10 single point on a slab, with a search for lower electronic states, 2 runs (64 to 78 atoms): 101 to 210 s each on 16 vCPUs (AMD EPYC).", "optB88-vdW single point on a slab, with a search for lower electronic states, 2 runs (64 to 78 atoms): 40 to 85 s each on 16 vCPUs (AMD EPYC).", "RPBE single point on a slab, with a search for lower electronic states, 2 runs (64 to 78 atoms): 29 to 47 s each on 16 vCPUs (AMD EPYC).", "rev-vdW-DF2 force constants of an adsorbate by finite differences in the DFT code, 3 runs (78 atoms): 485 to 542 s each on 16 vCPUs (AMD EPYC)."]}